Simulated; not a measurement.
{"formula": "MgAu2", "space_group": "C2/m", "property": "Bader charges", "method": {"name": "r²SCAN, with Bader's analysis of the density", "program": "our DFT code", "known_error": "In our tests on over 100 crystals, our DFT code's and VASP's mean charges of an element differed by 0.01 e in the median, and by about 0.3 e at most, in perchlorates, where our DFT code's match a calculation with all the electrons."}, "notes": ["Sites are numbered by element in the order of the structure's list, and are given only where an element's atoms differ by 0.05 e or more.", "A Bader charge is not an oxidation state: in a salt it's usually smaller, and in an alloy it also counts how the atoms share the space.", "Our own script averages the atoms' charges, and gives any maximum of the density on a bond between two like atoms of a non-metal or metalloid to those atoms.", "Electrons between the atoms, as in an electride, count as an atom's unless the density has a maximum there.", "The values leave out spin–orbit coupling."], "values": {"mean_charges_e": {"Mg": 1.63, "Au": -0.82}, "charges_of_unlike_sites_e": {"Au1": -0.83, "Au2": -0.6, "Au3": -0.92}, "mean_basin_volumes_Å3": {"Mg": 5.7, "Au": 23.3}}, "structure": {"cell": {"a": 8.948, "b": 4.22, "c": 5.729, "beta": 104.65}, "sites": [["Mg", "4i", 0.3458, 0, 0.1923], ["Au", "2a", 0, 0, 0], ["Au", "2c", 0, 0, 0.5], ["Au", "4i", 0.3258, 0, 0.6917]], "relaxed_in": "r²SCAN", "starting_structure": "a calculated one from the Alexandria database"}, "ground_state": {"method": "r²SCAN", "program": "our DFT code", "energy_above_hull_meV_per_atom": 18, "magnetic_order": "none"}, "notes_on_the_results": {"notes": ["The remaining notes are on the crystal's structure and ground state.", "Another structure of this formula, one from the Materials Project in space group Cmcm, lies 13 meV per atom below the crystal."]}, "run_times": {"this_property": ["Our DFT code, r²SCAN single point with Bader charges (6 atoms, 972 k-points): 43 s on 4 vCPUs (Intel Xeon)."]}}